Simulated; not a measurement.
{"formula": "Th3N4", "space_group": "R-3m", "property": "band gap under pressure", "method": {"name": "r²SCAN, from cells of slightly less and more volume with the shape and atoms relaxed, at 0 K", "program": "dft", "known_error": "In our tests of r²SCAN on nine mostly stiff crystals without moments, the gap's dE/d ln V was on average 1.0 eV from the measured one and its dE/dP 7 meV per GPa, though a soft crystal's error per GPa can be many times that."}, "notes": ["The slopes leave out spin–orbit coupling, which can change them.", "The remaining notes are on the crystal's structure and ground state.", "The gap in r²SCAN is typically 20 to 30% too narrow, by our tests."], "caution": "Some of these results are doubtful; see the notes after them.", "values": {"gap_slope_with_pressure_meV_per_GPa": -18.5, "gap_slope_with_log_volume_eV": 2.7, "least_direct_gap_slope_with_log_volume_eV": 0.97, "hydrostatic_bulk_modulus_GPa": 146}, "structure": {"cell": {"a": 3.874, "c": 27.468}, "sites": [["Th", "3a", 0, 0, 0], ["Th", "6c", 0, 0, 0.2219], ["N", "6c", 0, 0, 0.1325], ["N", "6c", 0, 0, 0.377]], "relaxed_in": "r²SCAN", "starting_structure": "a measured one from the Crystallography Open Database"}, "ground_state": {"method": "r²SCAN", "program": "dft", "energy_above_hull_meV_per_atom": 0, "band_gap_eV": 1.78, "band_gap_with_spin_orbit_eV": 1.69, "magnetic_order": "none"}, "notes_on_the_results": {"notes": ["With 2% less and more volume (steps of 0.02 in ln V), and the shape and atoms relaxed, the pressure changes by +3.02 and −2.82 GPa, which is a bulk modulus of 146 GPa. Each 1% of volume changes a by 0.19% and c by 0.63%.", "The r²SCAN gap changes by −51 meV when squeezed and by +57 meV when stretched, so dE/d ln V is 2.70 eV and dE/dP is −18.5 meV per GPa.", "The least direct gap changes by −20 meV when squeezed and by +19 meV when stretched, so its dE/d ln V is 0.97 eV and its dE/dP is −6.6 meV per GPa.", "A slope of under 1 eV in the volume is within the method's error, so even its sign is unsure."]}, "run_times": {"this_property": ["r²SCAN relaxation in a fixed cell, 5 runs (7 atoms, 432 k-points): from 5 s (1 step) to 11 s (5 steps) on 16 vCPUs (AMD EPYC), summing to 41 s.", "r²SCAN relaxation in a fixed cell, 2 runs (7 atoms, 432 k-points, 4 steps): 20 to 27 s each on 4 vCPUs (AMD EPYC).", "r²SCAN single point with band energies, 3 runs (7 atoms, 100 k-points, bands at 31 k-points): 7 to 9 s each on 4 vCPUs (AMD EPYC), summing to 24 s.", "Together these used 16 vCPU-minutes."]}}